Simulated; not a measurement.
{"formula": "Sc4Pt7Si2", "space_group": "Pbam", "property": "Bader charges", "method": {"name": "r²SCAN, with Bader's analysis of the density", "program": "our DFT code", "known_error": "In our tests on over 100 crystals, our DFT code's and VASP's mean charges of an element differed by 0.01 e in the median, and by about 0.3 e at most, in perchlorates, where our DFT code's match a calculation with all the electrons."}, "notes": ["Sites are numbered by element in the order of the structure's list, and are given only where an element's atoms differ by 0.05 e or more.", "A Bader charge is not an oxidation state: in a salt it's usually smaller, and in an alloy it also counts how the atoms share the space.", "Our own script averages the atoms' charges, and gives any maximum of the density on a bond between two like atoms of a non-metal or metalloid to those atoms.", "Electrons between the atoms, as in an electride, count as an atom's unless the density has a maximum there.", "The values leave out spin–orbit coupling."], "structure": {"cell": {"a": 6.504, "b": 16.264, "c": 3.988}, "sites": [["Sc", "4g", 0.0249, 0.291, 0], ["Sc", "4g", 0.2147, 0.5388, 0], ["Pt", "2b", 0, 0, 0.5], ["Pt", "4g", 0.0917, 0.8823, 0], ["Pt", "4h", 0.0953, 0.4209, 0.5], ["Pt", "4h", 0.2141, 0.1685, 0.5], ["Si", "4h", 0.1601, 0.8076, 0.5]], "relaxed_in": "r²SCAN", "starting_structure": "a calculated one from the Materials Project"}, "values": {"mean_charges_e": {"Sc": 1.69, "Pt": -1.27, "Si": 1.08}, "charges_of_unlike_sites_e": {"Pt1": -0.74, "Pt2": -1.3, "Pt3": -1.32, "Pt4": -1.48}, "mean_basin_volumes_Å3": {"Sc": 10.0, "Pt": 21.5, "Si": 10.0}}, "ground_state": {"method": "r²SCAN", "program": "our DFT code", "energy_above_hull_meV_per_atom": 0, "magnetic_order": "none"}, "run_times": {"this_property": ["Our DFT code, r²SCAN single point with Bader charges (26 atoms, 216 k-points): 54 s on 16 vCPUs (AMD EPYC)."]}}